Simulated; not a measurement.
{"material": "amorphous SiO₂/largely crystalline HfO₂ with an oxide layer of 75% V and 25% Ca", "family": "dipole layers between amorphous silica and largely crystalline hafnia", "design": {"dopant": "Ca", "codopant": "V", "share": 75}, "added_cations_1e14_per_cm2": {"Ca": 1.81, "V": 5.44}, "method": "Learned potentials made this structure. NEP89 quenched the two films, and PET-MAD relaxed them, and then, with every mass set to 25 u, melted the middle of the stack at 5000 K, held it at 3200 K for 4.5 ps, cooled it to 1400 K in 9 ps and then to 100 K, and relaxed it. r²SCAN at 500 eV (PAW, Γ point, dipole correction) then relaxed it for up to 12 steps, towards 0.12 eV/Å. Atoms tagged 0 stayed where the potentials put them, and those tagged 2 moved as one body. The undoped stacks' and crystalline oxides' values were calculated beforehand in the DFT code, with the same PAW files. A threshold shift is the vacuum step of a blank, which is the same stack with a layer of HfO₂, less this stack's.", "check_against_measurements": "This method missed its check: for six elements, differences between mean shifts were 0.32 V off, where 0.25 was allowed and predicting no change gives 0.44. That supports a large change's direction, and not its size. The other quantities are unchecked. No measured shift was compared for Ca. No measured shift was compared for V.", "limits": "There is no silicon channel, gate metal or fixed charge, and the layer was put at the interface by hand. The potentials have no explicit long-range electrostatics. PET-MAD's energies favour large dipoles more than r²SCAN's do, so it probably exaggerates differences between layers. The slab's free faces can set its gap. The melt's height is fixed by an assumed volume for each oxide, which the added thickness mostly repeats.", "note": "This is one small glass. Its step scatters from glass to glass by 0.6 to 1.2 V, depending on the layer, so only the mean of many is a prediction. A state's shares are as the DFT code divides it among the atoms, and another division would give other shares.", "zero_of_the_shifts": "The blank only adds HfO₂ to HfO₂, which should shift nothing, yet its vacuum step lies 0.26 ± 0.05 V from that of the stack with no layer, for an unknown cause. So the zero of these shifts is unsure by about that much, and those from the blank were mostly more negative than the measured ones.", "threshold_shift_of_all_cells_V": {"mean": -0.392, "standard_error": 0.072, "cells": 125, "mean_from_the_stack_with_no_layer": -0.116}, "r2SCAN": {"vacuum_step_hafnia_less_silica_eV": -0.127, "slab_gap_eV": 1.59, "highest_filled_state_shares": {"O": 0.93, "Si": 0.0, "Hf": 0.07, "V": 0.0, "Ca": 0.0}, "lowest_empty_state_shares": {"O": 0.24, "Si": 0.0, "Hf": 0.02, "V": 0.74, "Ca": 0.0}, "threshold_shift_V": -0.327, "largest_force_left_eV_per_angstrom": 0.08, "dopants": {"Ca": {"effective_coordination_number": 4.28, "oxygen_bond_angstrom": 2.333, "share_of_its_oxygens_on_Si": 0.56, "share_of_its_oxygens_on_Hf": 0.22}, "V": {"effective_coordination_number": 3.86, "oxygen_bond_angstrom": 1.72, "share_of_its_oxygens_on_Si": 0.09, "share_of_its_oxygens_on_Hf": 0.65}}, "Si_O_Si_bridges": 44, "oxygens_on_one_Si": 7, "O_O_bonds": 0}, "structure_from_the_learned_potentials": {"cell_angstrom": [10.5, 10.5, 30.0], "elements": "O O Si Si Si O O O Si O O Si O O Si O Si O Si Si O O O O O Si O Si O O O O Si O Si Si O O Si O O O O Si O O O O O O Si O O Si O O O O O O Si O Si O Si Si O O O Si Si O O O O O O O Hf O O Hf O Hf O Hf Hf O Hf O Hf Hf O O Hf O O O Hf O O O O O O Hf O O Hf O O Hf O O Hf O Hf O Hf O Hf Hf Hf O Hf O Hf O O O Hf O O O O O O O O O Hf O O Hf O O V O O O O V O Ca O O O O V V O V O O V O Ca O O", "tags": "1110001110011001101110100001111000000010001001111010111100111110101110002211112111212211122112112221222112211121111121111221221112121211221111121111111111111111111111111", "positions_angstrom": [[5.708, 9.059, 10.8], [10.336, 1.311, 9.095], [0.792, 6.054, 11.272], [5.177, 0.056, 6.997], [10.236, 8.836, 7.383], [8.065, 0.122, 8.696], [3.683, 3.285, 11.893], [1.446, 0.31, 10.863], [7.937, 1.148, 11.804], [1.141, 4.42, 7.777], [4.697, 5.555, 5.817], [2.568, 3.803, 10.904], [3.102, 7.997, 14.3], [2.021, 5.082, 5.412], [1.091, 3.98, 6.21], [1.168, 9.866, 13.598], [5.584, 7.476, 11.128], [6.965, 6.523, 6.96], [9.432, 0.039, 9.576], [5.115, 5.119, 9.658], [1.206, 6.282, 9.68], [5.476, 10.496, 8.56], [8.204, 6.867, 9.373], [4.266, 1.364, 6.598], [8.49, 2.088, 6.968], [3.159, 6.142, 5.942], [2.283, 10.496, 5.627], [5.584, 0.063, 10.169], [1.448, 4.624, 11.668], [1.871, 2.71, 10.017], [5.116, 6.737, 9.746], [9.384, 10.019, 6.587], [2.674, 8.983, 6.14], [4.204, 9.258, 6.718], [2.622, 1.268, 6.61], [8.585, 3.684, 6.624], [8.774, 4.814, 7.804], [2.877, 6.382, 7.53], [1.373, 1.27, 9.551], [6.706, 0.15, 6.391], [2.934, 7.616, 5.259], [1.292, 8.655, 6.972], [3.045, 9.16, 11.909], [8.154, 0.487, 7.118], [1.854, 2.555, 6.032], [9.105, 8.379, 11.594], [3.287, 4.759, 9.642], [6.098, 7.552, 15.006], [8.11, 2.591, 12.391], [9.471, 7.399, 7.19], [4.142, 1.757, 12.166], [7.084, 4.106, 6.033], [7.005, 6.81, 11.654], [2.043, 10.361, 12.325], [6.766, 1.009, 10.692], [4.107, 8.873, 16.679], [10.009, 3.853, 5.778], [5.543, 4.683, 8.18], [4.428, 7.056, 12.212], [9.682, 5.92, 11.371], [8.526, 7.066, 10.975], [5.454, 1.934, 13.109], [3.039, 7.76, 12.708], [2.164, 1.002, 8.17], [6.305, 0.832, 13.976], [2.068, 5.464, 8.593], [9.202, 0.369, 11.139], [5.77, 4.36, 10.831], [7.46, 0.127, 13.071], [8.352, 6.4, 7.823], [6.032, 5.204, 6.707], [10.206, 9.215, 8.964], [9.332, 3.323, 23.097], [1.826, 10.183, 22.478], [2.26, 1.865, 20.898], [7.738, 1.029, 20.991], [7.49, 6.813, 19.41], [7.919, 10.289, 18.675], [3.268, 8.584, 22.926], [9.593, 3.5, 19.29], [4.468, 3.732, 19.794], [5.962, 7.306, 20.741], [9.91, 8.667, 24.741], [5.865, 3.558, 21.921], [1.856, 1.588, 24.403], [3.037, 1.547, 22.74], [8.541, 8.581, 19.397], [4.952, 5.727, 21.816], [2.156, 9.237, 15.548], [4.085, 3.365, 22.893], [8.643, 1.404, 22.892], [0.958, 10.48, 20.637], [0.568, 5.729, 16.289], [6.767, 4.739, 23.637], [6.044, 10.443, 21.777], [2.909, 1.092, 12.955], [9.722, 7.017, 22.856], [7.169, 7.73, 24.668], [5.894, 6.603, 23.716], [2.588, 10.48, 19.415], [9.837, 10.158, 22.602], [1.461, 3.539, 22.603], [1.937, 8.635, 24.557], [6.752, 2.197, 22.96], [4.477, 6.995, 19.196], [0.583, 6.91, 24.316], [1.68, 6.799, 22.618], [5.322, 9.188, 20.156], [3.493, 5.302, 18.985], [2.34, 5.066, 20.772], [1.849, 5.014, 24.626], [3.837, 1.851, 19.408], [2.669, 8.251, 20.89], [5.711, 4.443, 15.1], [8.786, 1.576, 19.407], [4.877, 0.4, 18.39], [8.676, 5.227, 22.858], [7.489, 4.431, 21.007], [0.731, 3.534, 20.591], [7.093, 2.597, 18.831], [1.032, 6.872, 20.661], [2.98, 5.16, 22.917], [0.468, 3.372, 24.297], [7.004, 1.6, 15.246], [8.339, 8.526, 23.263], [9.852, 1.406, 24.585], [3.828, 9.033, 18.789], [10.26, 5.266, 21.127], [2.033, 2.802, 18.578], [7.336, 10.32, 23.261], [6.519, 1.097, 17.363], [9.873, 5.197, 24.638], [7.627, 8.875, 21.137], [5.353, 8.375, 22.479], [7.368, 6.795, 22.281], [10.441, 8.673, 20.256], [3.898, 6.75, 23.978], [4.264, 0.008, 23.164], [9.558, 0.768, 14.703], [8.596, 5.094, 17.173], [7.76, 4.6, 18.986], [4.887, 1.551, 21.116], [2.094, 0.591, 16.526], [0.644, 10.256, 24.191], [9.12, 3.667, 14.839], [0.451, 8.257, 15.676], [9.436, 5.213, 15.722], [3.546, 4.865, 17.023], [6.059, 4.922, 17.881], [5.044, 2.511, 17.021], [0.154, 0.728, 18.671], [5.122, 4.217, 16.617], [6.726, 9.696, 16.497], [6.727, 4.26, 12.839], [0.242, 2.478, 16.464], [5.202, 10.222, 14.379], [1.977, 8.431, 17.554], [9.734, 7.578, 17.947], [1.171, 1.636, 17.512], [8.94, 2.015, 15.503], [1.608, 7.059, 12.252], [0.671, 7.257, 17.198], [1.538, 6.301, 18.771], [4.311, 0.896, 10.8], [5.523, 8.913, 15.59], [8.564, 1.654, 17.143], [9.495, 9.002, 13.658], [8.893, 6.408, 14.776], [10.248, 1.674, 21.039]]}, "structure_after_r2SCAN": {"cell_angstrom": [10.5, 10.5, 30.0], "elements": "O O Si Si Si O O O Si O O Si O O Si O Si O Si Si O O O O O Si O Si O O O O Si O Si Si O O Si O O O O Si O O O O O O Si O O Si O O O O O O Si O Si O Si Si O O O Si Si O O O O O O O Hf O O Hf O Hf O Hf Hf O Hf O Hf Hf O O Hf O O O Hf O O O O O O Hf O O Hf O O Hf O O Hf O Hf O Hf O Hf Hf Hf O Hf O Hf O O O Hf O O O O O O O O O Hf O O Hf O O V O O O O V O Ca O O O O V V O V O O V O Ca O O", "tags": "1110001110011001101110100001111000000010001001111010111100111110101110002211112111212211122112112221222112211121111121111221221112121211221111121111111111111111111111111", "positions_angstrom": [[5.632, 9.079, 10.793], [10.293, 1.327, 9.018], [0.74, 6.073, 11.245], [5.177, 0.056, 6.997], [10.236, 8.836, 7.383], [8.065, 0.122, 8.696], [3.618, 3.28, 11.857], [1.345, 0.31, 10.772], [7.866, 1.178, 11.718], [1.141, 4.42, 7.777], [4.697, 5.555, 5.817], [2.506, 3.818, 10.884], [2.97, 8.108, 14.256], [2.021, 5.082, 5.412], [1.091, 3.98, 6.21], [0.97, 9.882, 13.455], [5.522, 7.497, 11.121], [6.965, 6.523, 6.96], [9.431, 0.041, 9.561], [5.102, 5.122, 9.656], [1.18, 6.286, 9.658], [5.476, 10.496, 8.56], [8.141, 6.843, 9.357], [4.266, 1.364, 6.598], [8.49, 2.088, 6.968], [3.159, 6.142, 5.942], [2.283, 10.496, 5.627], [5.511, 0.072, 10.152], [1.391, 4.642, 11.646], [1.793, 2.742, 9.989], [5.065, 6.739, 9.744], [9.384, 10.019, 6.587], [2.674, 8.983, 6.14], [4.204, 9.258, 6.718], [2.622, 1.268, 6.61], [8.585, 3.684, 6.624], [8.774, 4.814, 7.804], [2.877, 6.382, 7.53], [1.318, 1.304, 9.498], [6.706, 0.15, 6.391], [2.934, 7.616, 5.259], [1.292, 8.655, 6.972], [2.928, 9.181, 11.832], [8.154, 0.487, 7.118], [1.854, 2.555, 6.032], [9.04, 8.441, 11.443], [3.263, 4.759, 9.634], [5.528, 7.272, 15.245], [8.034, 2.606, 12.311], [9.471, 7.399, 7.19], [4.008, 1.731, 12.089], [7.084, 4.106, 6.033], [6.953, 6.862, 11.636], [1.909, 10.367, 12.233], [6.689, 1.04, 10.622], [3.548, 9.008, 16.529], [10.009, 3.853, 5.778], [5.543, 4.683, 8.18], [4.361, 7.106, 12.208], [9.633, 5.965, 11.364], [8.464, 7.082, 10.939], [5.329, 1.795, 12.997], [2.959, 7.805, 12.664], [2.164, 1.002, 8.17], [6.106, 0.597, 13.78], [2.068, 5.464, 8.593], [9.172, 0.432, 11.105], [5.731, 4.376, 10.847], [7.381, 0.086, 12.915], [8.352, 6.4, 7.823], [6.032, 5.204, 6.707], [10.206, 9.215, 8.964], [8.728, 3.274, 22.854], [1.222, 10.135, 22.235], [1.637, 1.828, 20.666], [7.098, 0.98, 20.762], [6.893, 6.743, 19.17], [7.398, 10.248, 18.46], [2.665, 8.535, 22.683], [9.001, 3.47, 19.084], [3.889, 3.707, 19.51], [5.355, 7.232, 20.496], [9.307, 8.619, 24.498], [5.283, 3.512, 21.731], [1.253, 1.54, 24.16], [2.434, 1.498, 22.497], [7.951, 8.509, 19.151], [4.346, 5.68, 21.592], [1.727, 9.262, 15.43], [3.482, 3.317, 22.649], [8.039, 1.356, 22.649], [0.346, 10.45, 20.409], [0.032, 5.693, 16.033], [6.163, 4.691, 23.394], [5.439, 10.381, 21.55], [2.754, 1.101, 12.872], [9.119, 6.969, 22.612], [6.565, 7.682, 24.425], [5.29, 6.555, 23.473], [2.01, 10.44, 19.217], [9.233, 10.11, 22.358], [0.858, 3.491, 22.36], [1.334, 8.586, 24.313], [6.162, 2.156, 22.758], [3.869, 6.917, 18.945], [-0.021, 6.861, 24.073], [1.076, 6.75, 22.375], [4.755, 9.13, 19.915], [2.878, 5.23, 18.668], [1.736, 5.02, 20.498], [1.245, 4.966, 24.383], [3.256, 1.814, 19.237], [2.096, 8.188, 20.64], [5.234, 4.401, 14.787], [8.188, 1.55, 19.219], [4.318, 0.428, 18.211], [8.072, 5.178, 22.614], [6.89, 4.382, 20.777], [0.131, 3.514, 20.374], [6.498, 2.546, 18.621], [0.458, 6.833, 20.403], [2.376, 5.111, 22.674], [-0.135, 3.323, 24.054], [6.668, 1.363, 15.099], [7.735, 8.478, 23.02], [9.249, 1.358, 24.341], [3.245, 8.995, 18.609], [9.668, 5.251, 20.884], [1.501, 2.826, 18.355], [6.732, 10.272, 23.017], [5.97, 1.019, 17.162], [9.269, 5.149, 24.394], [7.043, 8.82, 20.883], [4.749, 8.326, 22.236], [6.758, 6.748, 22.037], [9.849, 8.633, 20.002], [3.295, 6.702, 23.735], [3.66, -0.041, 22.921], [9.278, 0.696, 14.704], [8.082, 5.114, 17.008], [7.167, 4.547, 18.76], [4.271, 1.51, 20.928], [1.543, 0.616, 16.341], [0.041, 10.208, 23.947], [8.509, 3.609, 14.71], [0.049, 8.204, 15.382], [8.889, 5.159, 15.54], [3.02, 4.807, 16.706], [5.53, 4.827, 17.569], [4.599, 2.443, 16.612], [-0.385, 0.766, 18.457], [4.603, 4.155, 16.289], [6.068, 9.59, 16.372], [6.675, 4.25, 12.878], [-0.286, 2.582, 16.297], [5.088, 9.878, 13.98], [1.424, 8.393, 17.378], [9.179, 7.616, 17.626], [0.626, 1.674, 17.323], [8.518, 1.943, 15.396], [1.556, 7.067, 12.228], [0.131, 7.223, 16.939], [0.932, 6.24, 18.49], [4.201, 0.891, 10.714], [4.951, 8.734, 15.409], [8.062, 1.657, 17.009], [9.282, 9.111, 13.499], [8.304, 6.292, 14.545], [9.63, 1.633, 20.835]]}, "run_times": ["melt and quench of 2 cells with the learned potential PET-MAD, 64 runs (169 atoms): 3,159 to 12,857 s each on 4 vCPUs (AMD EPYC, Intel Xeon).", "r²SCAN relaxation, 128 runs (169 atoms): 112 to 1,063 s each on 16 vCPUs (AMD EPYC, Intel Xeon).", "HSE06 single point, 4 runs (169 atoms): 953 to 1,256 s each on 16 vCPUs (AMD EPYC, Intel Xeon)."]}